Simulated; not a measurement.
{"film": "amorphous In–Ga–Zn oxide (In:Ga:Zn = 2:1:2)", "defect": "one or two trapped holes", "series": "Trapped holes in amorphous In–Ga–Zn oxide (In:Ga:Zn = 2:1:2), from site to site", "method": "Plane-wave PAW DFT in our DFT code, at the one k-point (¼, ¼, ¼) and at the film's own fixed lattice. r²SCAN found the structures, with the middle of a smooth cutoff at 330 eV in the searches and then at 540 eV. HSE06, DD-PBE0 and HISS are single points at those structures, at 510 eV. DD-PBE0 has 1/ε∞ = 0.265 of exact exchange, by the film's calculated ε∞, and HISS is a double range-separated hybrid. An even number of electrons was relaxed without spin, and then tested for a lower magnetic state in r²SCAN, but not in the hybrids. \"HSE06, relaxed\" is no single point, but has each structure converged again in HSE06. At each charge DFT relaxed starting structures about the site. Where a first round of those gave a form of the wanted sort, with an even number of electrons, a learned potential proposed more. The lowest form of that sort was taken, which needn't be the lowest in the cell. Where hops were searched, it then settled, step by step, into any lower minimum that it reaches with its charge kept, either over less than 0.2 eV or, if that minimum is no hop away, by a way no higher than its lowest hop. The film wasn't annealed about it. No atom comes or goes, and charge 0 is the perfect film. At +2 two O are bonded, as a peroxide. The first starts lay within about 3.5 Å of the chosen O, and were followed wherever they relaxed to. At +1 one hole is trapped, within 4.2 Å of the chosen O, and may lie on other atoms. A single hole counts as trapped if two atoms have at least 0.45 of its spin in r²SCAN, by Hirshfeld's moments. r²SCAN tends to spread a hole, and to distort the film too little about it. It may find none where a hybrid would, and the hybrids' single points may bind one too weakly. That, or a missed form, would make the correlation energy U too low. So a hole was also relaxed in HSE06 directly, with the metals pushed back from one O near the defect, and the spin set there. It began from r²SCAN's lowest minimum, or from the form with no hole, and r²SCAN's starts may include its result. In \"HSE06, relaxed\", levels and comparisons between sites take the lower of the two forms, unless that hole went over 4.2 Å away. Where it's over 0.1 eV the lower, those comparisons leave out the other methods' values that involve this charge, as a film's means always do. They leave out those values in every method where HSE06's hole didn't stay at the defect, and r²SCAN's lies over 0.2 eV above one that spread or went elsewhere. A formation energy has the Fermi level at the same method's conduction edge and has Kumagai and Oba's correction for a charge's images. A level (q/q′) is the Fermi level at which those charges' lowest forms tie. Unless they say otherwise, levels are counted from the same method's conduction edge in the perfect cell, with its atoms at rest, so a positive one is in the band. The valence edge is that cell's highest filled level, and a level under it means that the holes would rather be in the band. Two charges' forms may lie at different places, and what is calculated from both then includes the energy of that move. The edges are from a 2×2×2 mesh through Γ. Electrons that spread over more than a quarter of the atoms are the band's, and give no value. Atoms' charges and spins, lengths and harmonic wavenumbers are r²SCAN's, the last with all but the defect's own atoms held. A free energy adds the ideal gases, those atoms' modes and an O₂'s spin states, less the chosen O's three modes for each O of the film that those atoms include or replace, and no other change in the film's vibrations or edges. To see whether the glass itself had relaxed, each of r²SCAN's forms was undone and relaxed, which can miss a gain. A form one hop away wasn't, and may include one. It's the end of a hop that was recorded, and others may end lower. In, Ga and Zn count as bonded to O, F or N within 2.65, 2.35 and 2.5 Å, and to Cl within 0.35 more. Two anions are bonded within 2.1 Å, or 2.3 with Cl. A metal's count of O leaves out an added O₂. Its bond to O is broken or made if it passes that length by 0.15 Å on both sides. Coordinates are in Å from the middle of the defect's anions, or from the O that has most of a lone hole, as are a form's distances to the chosen site and to other forms. The film's change leaves out any atom that is added or taken out, with its bonds.", "film's_making": "The film is modelled by 7 cubic, periodic and stoichiometric cells of 161 atoms, with no surface and no hydrogen of their own. A learned potential cooled each from a melt, at 10 K/ps from 1,900 to 700 K, at no pressure. 1 more of this film's cells was dropped for beginning to crystallise. r²SCAN relaxed the cells to zero pressure, though a cube keeps a shear stress of about 1 GPa, and aged them: it put a vacancy (neutral, and +2) or a proton at each O, or a hydride beside each metal atom, relaxed, undid that and relaxed again, and kept any form that was over 0.04 eV lower with no O–O or metal–metal bond. A wider search can still find lower ones. A sputtered or ALD film isn't made so, and its structure may differ.", "known_errors": "At 30 sites of ten such defects in three compositions, r²SCAN's search was repeated with up to twice the starts and other random shakes. Of their 55 forms, 51 kept their energy within 0.05 eV. The other four differed by 0.3 to 0.5 eV (20 to 35% of r²SCAN's mean gap), two each way, so a search can miss a lower form. In cells four times as large, relaxed again in r²SCAN at the lower cutoff and with no new search, 55 formation energies moved by 0.13 eV, and 39 levels by 0.12 (root mean squares; both about 9% of that gap). Those of charged added O, of two holes and of two trapped electrons moved by up to 0.5. One lone hole spread further there. At the same structures, 16 r²SCAN levels differed in VASP by 0.04 eV, and 47 formation energies by 0.08 (root mean squares; 3 and 6% of that gap). From each method's conduction edge, 27 two-electron levels of added O, and of N, F or Cl in an O's place, lay on average 0.60 eV higher in r²SCAN than in the RPA with G₀W₀'s edge, and 0.42 higher in HSE06 (20 and 14% of G₀W₀'s gap). DD-PBE0's and HISS's differed from the RPA's by 2 and 4% of it (root mean squares).", "lab_check": "No energy or level of this defect in an amorphous film was compared with a measurement, so those and their trends with composition are unchecked. We found no sound measured energy of a peroxide of In, Ga or Zn. In crystals, the enthalpies of making Li₂O₂, SrO₂ and BaO₂ from their metals' oxides and O₂ were compared with measured ones, at 298 K and with r²SCAN's harmonic modes. HSE06's were too high by 0.29 eV for each added O (a root mean square; 49% of their size), which misses our bar of 0.2 eV, DD-PBE0's by 49%, HISS's by 41% and r²SCAN's by 27%. HSE06's changes between metals were off by 17% of the measured changes, within our bar of 50%. In crystalline β-Ga₂O₃ a spin resonance is put down to a hole that traps itself on one O, though that is disputed. r²SCAN's search found none there, which is a miss. HSE06's direct relaxation was added after that, and so doesn't count, but traps one, with its level 0.14 eV (3% of the gap) over the valence edge. HSE06's gap of amorphous InGaZnO₄ is 21% under measured ones, and DD-PBE0's and HISS's are 8 to 9% over.", "cell": {"atoms": "In28 Ga14 Zn28 O91", "side_Å": 12.76, "film's_density_g/cm³": 6.03}, "site": "cell 5, site 100, an O that was chosen for having the largest share of its cell's highest filled level in r²SCAN", "that_O_in_the_perfect_film": {"its_metals_(and_how_many_O_each_has)": "In at 2.06 Å (6 O), In at 2.08 Å (5 O), Zn at 2.09 Å (5 O), Zn at 2.20 Å (5 O)", "Bader_charge_e": -1.29, "electron's_potential_energy_over_the_mean_at_O_eV": 0.57, "atoms_within_3.5_Å_of_it_xyz": "O 0.00 0.00 0.00; In -1.85 -0.46 -0.79; In 0.58 1.80 0.87; Zn 0.79 -1.93 -0.16; Zn 0.88 0.45 -1.97; O 2.05 1.43 -0.67; O -1.21 -2.40 0.21; O -0.92 0.08 -2.72; O 1.95 -1.27 -1.71; Zn 0.96 -0.90 2.71; O -1.45 2.21 1.57; O -1.08 -0.77 2.86; O 1.75 1.03 2.47; O 1.70 -2.27 1.52; O -2.69 1.49 -1.17; O -3.09 -0.77 0.99; Zn -2.42 0.65 2.26; Ga -1.99 -2.14 1.91"}, "cell's_gap_eV": {"r²SCAN": 1.16, "HSE06": 2.26, "DD-PBE0": 3.1, "HISS": 3.17, "HSE06, relaxed": 2.3}, "calculated_static_permittivity_in_the_correction": 13.2, "charges": [{"charge": "+2", "starting_structures": "47, of which 3 shared their charge with a band, or had no bond to hold it", "it_is": "a peroxide ion", "bonds": ["O–O at 1.505 Å"], "its_anions": [{"atom": "O", "its_metals_(and_how_many_O_each_has)": "In at 2.21 Å (5 O), In at 2.31 Å (6 O), Zn at 2.42 Å (5 O)", "Bader_charge_e": -0.71}, {"atom": "O", "its_metals_(and_how_many_O_each_has)": "Ga at 2.06 Å (5 O), Zn at 2.19 Å (5 O), Zn at 2.20 Å (4 O)", "Bader_charge_e": -0.71}], "from_the_chosen_site_Å": 1.61, "film's_change": {"furthest_move": "O by 0.87 Å", "move_over_0.5_Å": "3 O and 1 Zn", "bonds_broken": "3 Zn–O", "bonds_made": "2 Zn–O"}, "atoms_within_3.5_Å_xyz": "O 0.25 0.23 -0.67; O -0.25 -0.23 0.67; Zn 1.81 -0.54 1.34; Ga -1.45 -1.86 0.29; Zn -2.03 1.06 0.69; In 1.00 2.29 -0.38; O -0.71 -2.06 -1.41; In -1.38 -0.13 -2.27; O -2.60 -0.44 -0.50; Zn 1.32 -1.69 -1.67; O -1.02 2.64 0.15; O 2.30 1.46 1.05; O 2.25 -1.91 0.01; O -0.12 -3.20 1.25; O 1.30 0.00 3.18; O 2.19 1.81 -2.02", "its_own_atoms'_wavenumbers_cm⁻¹": [812, 511, 408, 336, 282, 207], "formation_energy_eV": {"r²SCAN": 2.84, "HSE06": 3.27, "DD-PBE0": 4.01, "HISS": 4.26, "HSE06, relaxed": 3.32}, "of_which_the_images'_correction_in_r²SCAN_eV": 0.43}, {"charge": "+1", "starting_structures": "11, of which 8 spread the hole over many atoms and 2 trapped their charge on other atoms", "atoms_with_at_least_0.1_of_the_hole's_spin": [{"atom": "O", "its_metals_(and_how_many_O_each_has)": "Zn at 2.04 Å (4 O), Zn at 2.07 Å (4 O), Ga at 2.12 Å (5 O), In at 2.19 Å (6 O)", "Bader_charge_e": -1.07, "spin": 0.4}, {"atom": "O", "its_metals_(and_how_many_O_each_has)": "Zn at 1.90 Å (4 O), Ga at 1.91 Å (5 O), Zn at 2.22 Å (5 O), In at 2.30 Å (6 O)", "Bader_charge_e": -1.14, "spin": 0.29, "from_the_first_Å": 2.37}], "from_the_chosen_site_Å": 3.26, "film's_change": {"furthest_move": "Ga by 0.22 Å"}, "atoms_within_3.5_Å_xyz": "O 0.00 0.00 0.00; Zn -1.58 -0.69 -1.09; Zn 0.62 1.45 1.33; Ga 1.10 -1.42 1.13; In 1.18 0.43 -1.80; O 1.68 -1.53 -0.69; O 1.94 0.06 1.96; O -0.47 -2.37 1.39; O -1.22 1.95 1.67; O -2.40 1.09 -1.20; O -0.50 -0.50 -2.83; Zn -2.71 0.90 0.80; O 0.31 2.35 -2.13; O 3.01 0.82 -0.95; O 1.56 3.02 0.62; O -2.15 -2.47 -1.16", "formation_energy_eV": {"r²SCAN": 1.32, "HSE06": 1.87, "DD-PBE0": 2.27, "HISS": 2.47, "HSE06, relaxed": 1.81}, "of_which_the_images'_correction_in_r²SCAN_eV": 0.11, "the_hole_as_it_relaxed_in_HSE06_directly,_with_that_method's_lengths_and_spins": {"atoms_with_at_least_0.1_of_the_hole's_spin": [{"atom": "O", "its_metals_(and_how_many_O_each_has)": "In at 2.19 Å (5 O), In at 2.20 Å (6 O), Zn at 2.24 Å (5 O)", "spin": 0.77}], "from_the_chosen_site_Å": 0.24, "from_the_other_charges'_forms_Å": {"+2": 1.4}, "film's_change": {"furthest_move": "O by 0.26 Å"}, "formation_energy_eV": {"HSE06, relaxed": 1.99}}}], "between_the_charges'_forms_in_r²SCAN_Å": {"+2 and +1": 2.6}, "levels_from_the_conduction_edge_eV": {"(+2/0)": {"r²SCAN": -1.42, "HSE06": -1.63, "DD-PBE0": -2.01, "HISS": -2.13, "HSE06, relaxed": -1.66}, "(+2/+1)": {"r²SCAN": -1.51, "HSE06": -1.39, "DD-PBE0": -1.74, "HISS": -1.79, "HSE06, relaxed": -1.51}, "(+1/0)": {"r²SCAN": -1.32, "HSE06": -1.87, "DD-PBE0": -2.27, "HISS": -2.47, "HSE06, relaxed": -1.81}}, "those_levels_over_the_valence_edge_eV": {"(+2/0)": {"r²SCAN": -0.26, "HSE06": 0.63, "DD-PBE0": 1.09, "HISS": 1.04, "HSE06, relaxed": 0.64}, "(+2/+1)": {"r²SCAN": -0.35, "HSE06": 0.87, "DD-PBE0": 1.36, "HISS": 1.38, "HSE06, relaxed": 0.79}, "(+1/0)": {"r²SCAN": -0.17, "HSE06": 0.39, "DD-PBE0": 0.83, "HISS": 0.7, "HSE06, relaxed": 0.49}}, "correlation_energy_U,_the_second_electron's_level_less_the_first's_eV": {"r²SCAN": 0.19, "HSE06": -0.48, "DD-PBE0": -0.53, "HISS": -0.68, "HSE06, relaxed": -0.31}, "notes": ["At charge +1, r²SCAN's search also reached a form that is 0.11 eV lower, but isn't counted, as it traps its charge on other atoms.", "In r²SCAN the level (+2/0) is under the valence edge, so that charge's holes would rather be in the band.", "In r²SCAN the level (+2/+1) is under the valence edge, so that charge's holes would rather be in the band.", "In r²SCAN the level (+1/0) is under the valence edge, so that charge's holes would rather be in the band."], "note_on_the_runs": "A run of rough relaxations has up to four, with the time of all and the steps of the longest.", "run_times": ["rough r²SCAN relaxations of a search, in our DFT code, 31 runs (161 atoms): 87 to 2,351 s each on 4 vCPUs (AMD EPYC, Intel Xeon).", "relaxations with a learned potential, and not DFT (161 atoms): 5 s on one shared H100.", "r²SCAN relaxation and single point, in our DFT code, 3 runs (161 atoms): 217 to 1,197 s each on 8 vCPUs (AMD EPYC, Intel Xeon).", "single points in HSE06, DD-PBE0, HISS, with the search for lower states, in our DFT code, 2 runs (161 atoms): 48 to 114 s each on one H100.", "HSE06 relaxation and single point, in our DFT code, 3 runs (161 atoms): 23 to 66 s each on one H100.", "r²SCAN force constants by finite differences, in our DFT code, 2 runs (161 atoms): 541 to 1,105 s each on 8 vCPUs (Intel Xeon).", "rough r²SCAN relaxations of a search, in our DFT code (161 atoms): 73 s on 8 vCPUs (AMD EPYC).", "single points in HSE06, DD-PBE0, HISS, with the search for lower states, in our DFT code (161 atoms): 45 s on one H200.", "HSE06 relaxation and single point, in our DFT code (161 atoms): 20 s on one H200.", "single points in r²SCAN, HSE06, DD-PBE0, HISS, with the search for lower states, in our DFT code (161 atoms): 113 s on one H200.", "single points in HSE06, with the search for lower states, in our DFT code (161 atoms): 37 s on one H200."]}